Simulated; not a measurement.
{"formula": "AlAs", "space_group": "F-43m", "property": "relaxed structure and ground state", "method": {"name": "LDA", "program": "dft", "in_general": "The crystal is relaxed with density functional theory in a plane-wave PAW code, using LDA, the local density approximation, with spin. DFT starts from a learned potential's guess (PET-MAD or PET-OMat) where that lies near the starting structure, and from the starting structure too where the guess goes far. A few collinear magnetic orders are tried wherever a moment survives, and the relaxation keeps the starting symmetry unless such an order lowers it. All this is at 0 K, for perfectly ordered crystals, without zero-point energy, spin–orbit coupling, a Hubbard U or long-range dispersion forces.", "caveats": ["Its PAW files were made for PBE, and in tests two programs' LDA formation energies typically differed by 0.01 eV per atom, and by 0.02 in oxides."]}, "values": {"volume_Å3_per_atom": 22.3, "density_g_per_cm3": 3.79, "formation_energy_eV_per_atom": -0.472, "band_gap_eV": 1.32, "least_direct_gap_eV": 1.98, "magnetic_order": "none"}, "structure": {"cell": {"a": 5.629}, "sites": [["Al", "4a", 0, 0, 0], ["As", "4c", 0.25, 0.25, 0.25]], "relaxed_in": "LDA", "starting_structure": "a measured one from the Crystallography Open Database", "before_relaxation": {"space_group": "F-43m", "cell": {"a": 5.661}, "sites": [["Al", "4a", 0, 0, 0], ["As", "4c", 0.25, 0.25, 0.25]]}}, "measured": ["Measured at an unlisted temperature: a = 5.661 Å (Leszczynski et al., Crystal Research and Technology 27, 97, 1992; COD 1540257). The relaxed volume is 1.7% smaller."], "notes_on_the_results": {"notes": ["Relaxed AlAs: space group F-43m, 2 atoms in the primitive cell, 22.30 Å³ per atom, 3.79 g/cm³", "Neighbours: Al has 4 As at 2.44 Å [AlAs₄ tetrahedron]. As has 4 Al at 2.44 Å. The shortest Al–Al distance is 3.98 Å.", "Formation energy: −0.472 eV per atom, from fcc Al (space group Fm-3m) and grey As (space group R-3m).", "Magnetism: no moments survive from a start with parallel spins.", "Band gap (LDA): 1.32 eV, indirect, from Γ to X. The least direct gap is 1.98 eV, at Γ."]}, "run_times": {"this_calculation": ["LDA single point, 2 runs (2 atoms): 1 s (6×6×6 k-mesh, spin-polarised) and 1 s (1,024 k-points) on 4 vCPUs (Intel Xeon).", "LDA relaxation (2 atoms, 6×6×6 k-mesh, 4 steps): 2 s on 4 vCPUs (Intel Xeon).", "LDA single point with band energies, 4 runs (2 atoms, 6×6×6 k-mesh): from 1 s (bands at 18 k-points) to 2 s (bands at 68 k-points) on 4 vCPUs (Intel Xeon), summing to 5 s.", "Together these used 36 vCPU-seconds."]}}